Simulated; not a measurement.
{"formula": "C19H13ClO2", "space_group": "P2_1", "property": "refractive index and optical absorption", "method": {"name": "r²SCAN+rVV10 by independent particles, moved to HSE06's gap, without excitons, local fields, phonons or spin–orbit coupling", "program": "dft", "known_error": "In our tests on three crystals of molecules or rare-gas atoms the refractive index was 6 to 9% too high, partly because their relaxed cells are denser than the measured ones."}, "notes": ["Local fields, which are strong in a molecule or a molecular ion, would lower the index most along its bonds, and can halve the birefringence, though they hardly changed a carbonate's.", "The onsets rest on HSE06's gap, which is too narrow in such crystals, and leave out excitons, which lower a real edge and so take back much of that error, or reverse it. In our two tests, that gap lay 0.3 and 0.4 eV above the measured edge of absorption.", "Coordinates of k are in the reciprocal axes of the conventional cell.", "The remaining notes are on the crystal's structure and ground state.", "In a crystal of molecules, the gap in r²SCAN+rVV10 was typically 35 to 45% narrower than by G₀W₀ in our tests."], "structure": {"cell": {"a": 5.92, "b": 8.123, "c": 14.251, "beta": 98.15}, "sites": [["C", "2a", 0.0164, 0.0049, 0.1429], ["C", "2a", 0.0564, 0.3656, 0.6828], ["C", "2a", 0.0772, 0.6929, 0.4521], ["C", "2a", 0.0514, 0.0959, 0.0561], ["C", "2a", 0.0859, 0.2957, 0.5946], ["C", "2a", 0.1461, 0.8286, 0.2775], ["C", "2a", 0.1853, 0.54, 0.8175], ["C", "2a", 0.1774, 0.8992, 0.1896], ["C", "2a", 0.2207, 0.4715, 0.7332], ["C", "2a", 0.2297, 0.964, 0.7449], ["C", "2a", 0.218, 0.0922, 0.9018], ["C", "2a", 0.2491, 0.0558, 1.0047], ["C", "2a", 0.2771, 0.6565, 0.413], ["C", "2a", 0.3107, 0.7229, 0.3274], ["C", "2a", 0.3213, 0.3636, 0.2021], ["C", "2a", 0.34, 0.8774, 0.6807], ["C", "2a", 0.3406, 1, 0.8355], ["C", "2a", 0.4333, 0.4505, 0.1388], ["C", "2a", 0.4368, 0.3274, 0.2915], ["H", "2a", 0.052, 0.6378, 0.5192], ["H", "2a", 0.0556, 0.0047, 0.7236], ["H", "2a", 0.0528, 0.1432, 0.8729], ["H", "2a", 0.1457, 0.3259, 0.1829], ["H", "2a", 0.2403, 0.3234, 0.5646], ["H", "2a", 0.254, 0.8504, 0.6101], ["H", "2a", 0.3078, 0.6244, 0.8554], ["H", "2a", 0.3318, 0.8686, 0.1605], ["H", "2a", 0.3678, 0.9585, 0.0298], ["H", "2a", 0.3745, 0.4993, 0.7028], ["H", "2a", 0.3441, 0.4806, 0.0692], ["H", "2a", 0.404, 0.5751, 0.4506], ["H", "2a", 0.4636, 0.6943, 0.2968], ["O", "2a", 0.0756, 0.7091, 0.9732], ["O", "2a", 0.3501, 0.1982, 0.9679], ["Cl", "2a", 0.2948, 0.2192, 0.3709]], "relaxed_in": "r²SCAN+rVV10", "starting_structure": "a measured one from the Crystallography Open Database"}, "values": {"refractive_index_at_long_wavelengths": 1.9, "electronic_permittivity": 3.6, "refractive_index_at_589_nm": 1.99, "refractive_index_at_589_nm_by_polarisation": {"along b": 1.86, "nearly perpendicular to the bc plane": 1.94, "at 5° from c": 2.15}, "birefringence_at_long_wavelengths": 0.249, "birefringence_at_589_nm": 0.29, "abbe_number": 12, "onset_of_direct_absorption_at_1_per_μm_eV": 3.48, "onset_above_band_gap_eV": 0.06, "onset_of_direct_absorption_at_10_per_μm_eV": 3.49, "direct_absorption_at_589_nm_per_μm": 0, "efficiency_of_an_ideal_solar_cell_0.5_μm_thick_by_direct_absorption_percent": 1.3}, "ground_state": {"method": "r²SCAN+rVV10", "program": "dft", "energy_above_hull_meV_per_atom": 237, "magnetic_order": "none"}, "notes_on_the_results": {"notes": ["Every transition is moved up by 0.69 eV, which makes the least direct gap 3.48 eV, as in HSE06. The band gap in HSE06 is 3.43 eV, and without phonons nothing is absorbed between the two.", "The transition across r²SCAN+rVV10's least direct gap, at a point near k = (0.43, 0.33, −0.24), is weak: its Kane energy 2|p|²/m is 0.32 eV, as a mean over polarisations. The first transition at that point whose mean Kane energy is 1 eV or more lies 0.92 eV higher. But absorption is strong just above that gap, so the transition across the least direct gap doesn't describe the edge.", "Up to 10 eV, the mean ε₂, smoothed by 0.1 eV, has 5 peaks, of which the lowest in energy and the most prominent are 2.6 at 3.7 eV, 7.1 at 4.5 eV, 4.3 at 5.2 eV and 1.2 at 8.1 eV.", "The remaining notes are on the crystal's structure and ground state.", "Its volume ends 8% smaller than in the measured structure from which it began. The calculation leaves out thermal and zero-point expansion."]}, "run_times": {"this_property": ["HSE06 single point with band energies (70 atoms, 16 k-points, bands at 5 k-points): 93 s on 32 vCPUs (Intel Xeon).", "r²SCAN+rVV10 single point with independent-particle optics (70 atoms, 30 k-points, 274 bands, k·p interpolation between the k-points): 78 s on 16 vCPUs (Intel Xeon).", "r²SCAN+rVV10 single point with independent-particle optics (70 atoms, 30 k-points, 1 k-point for the optics, 97 empty bands): 99 s on 16 vCPUs (Intel Xeon).", "Together these used 97 vCPU-minutes."]}}